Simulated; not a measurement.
{"material": "amorphous SiO₂/largely crystalline HfO₂ with an oxide layer of 75% Ge and 25% Pm", "family": "dipole layers between amorphous silica and largely crystalline hafnia", "design": {"dopant": "Ge", "codopant": "Pm", "share": 25}, "added_cations_1e14_per_cm2": {"Ge": 5.44, "Pm": 1.81}, "method": "Learned potentials made this structure. NEP89 quenched the two films, and PET-MAD relaxed them, and then, with every mass set to 25 u, melted the middle of the stack at 5000 K, held it at 3200 K for 4.5 ps, cooled it to 1400 K in 9 ps and then to 100 K, and relaxed it. r²SCAN in our DFT code at 500 eV (PAW, Γ point, dipole correction) then relaxed it for up to 12 steps, towards 0.12 eV/Å. Atoms tagged 0 stayed where the potentials put them, and those tagged 2 moved as one body. The undoped stacks' and crystalline oxides' values were calculated beforehand in our DFT code, with the same PAW files. A threshold shift is the vacuum step of a blank, which is the same stack with a layer of HfO₂, less this stack's. The learned potential is poor for open 4f shells, so it melted La in place of Pm, and only the DFT relaxation tells the two apart. There Pm is trivalent, with its 4f electrons held in the core, so their levels are left out of the gap.", "check_against_measurements": "This method missed its check: for six elements, differences between mean shifts were 0.32 V off, where 0.25 was allowed and predicting no change gives 0.44. That supports a large change's direction, and not its size. The other quantities are unchecked. No measured shift was compared for Ge. No measured shift was compared for Pm.", "limits": "There is no silicon channel, gate metal or fixed charge, and the layer was put at the interface by hand. The potentials have no explicit long-range electrostatics. PET-MAD's energies favour large dipoles more than r²SCAN's do, so it probably exaggerates differences between layers. The slab's free faces can set its gap. The melt's height is fixed by an assumed volume for each oxide, which the added thickness mostly repeats.", "note": "This is one small glass. Its step scatters from glass to glass by 0.6 to 1.2 V, depending on the layer, so only the mean of many is a prediction. A state's shares are as our DFT code divides it among the atoms, and another division would give other shares.", "caution": "Some of these results are doubtful; see the notes after them.", "zero_of_the_shifts": "The blank only adds HfO₂ to HfO₂, which should shift nothing, yet its vacuum step lies 0.26 ± 0.05 V from that of the stack with no layer, for an unknown cause. So the zero of these shifts is unsure by about that much, and those from the blank were mostly more negative than the measured ones. This layer's mean shift is negative from the blank and positive from the stack with no layer, so the calculation doesn't show which way it moves a threshold.", "threshold_shift_of_all_cells_V": {"mean": -0.128, "standard_error": 0.075, "cells": 126, "mean_from_the_stack_with_no_layer": 0.147}, "r2SCAN": {"vacuum_step_hafnia_less_silica_eV": -1.892, "slab_gap_eV": 3.873, "highest_filled_state_shares": {"O": 0.95, "Si": 0.0, "Hf": 0.03, "Ge": 0.01, "Pm": 0.0}, "lowest_empty_state_shares": {"O": 0.48, "Si": 0.0, "Hf": 0.33, "Ge": 0.17, "Pm": 0.02}, "threshold_shift_V": 0.885, "largest_force_left_eV_per_angstrom": 0.061, "dopants": {"Ge": {"effective_coordination_number": 4.09, "oxygen_bond_angstrom": 1.771, "share_of_its_oxygens_on_Si": 0.42, "share_of_its_oxygens_on_Hf": 0.5}, "Pm": {"effective_coordination_number": 5.76, "oxygen_bond_angstrom": 2.361, "share_of_its_oxygens_on_Si": 0.36, "share_of_its_oxygens_on_Hf": 0.55}}, "Si_O_Si_bridges": 41, "oxygens_on_one_Si": 14, "O_O_bonds": 0}, "structure_from_the_learned_potentials": {"cell_angstrom": [10.5, 10.5, 29.0], "elements": "O Si O Si O O O O O O Si O Si O O O O Si O Si O O O Si O O Si O O O O Si Si Si O O Si O Si O O O O O O O Si Si Si O Si O Si Si O Si O O O O Si O Si Si O O O O O O Si O O Hf O O Hf Hf Hf Hf O Hf O O Hf O Hf Hf Hf Hf O Hf O O O Hf O O Hf Hf O O O O O O O O O O O Hf Hf O O O O O Hf O Hf Hf O Hf Hf O O O Hf O O O O O O O Hf O O O O O O O O Ge O O O Ge O O Ge Ge Ge O O Pm O O Pm O O O O Ge O", "tags": "01110011101001001010010001100110000011100011000111010000011110111111101121121222211212222111122112211222212212121121222121121112222112111112121111111111111111111111111", "positions_angstrom": [[3.092, 1.121, 7.538], [2.23, 9.765, 10.638], [5.331, 5.509, 9.703], [5.581, 7.432, 15.082], [2.183, 6.984, 5.747], [3.866, 6.94, 7.787], [1.941, 2.093, 9.671], [9.828, 8.314, 9.785], [7.347, 2.145, 12.608], [9.058, 6.115, 8.456], [7.058, 10.31, 10.52], [5.565, 9.463, 7.38], [1.804, 0.98, 8.503], [0.553, 6.341, 10.636], [3.583, 2.873, 5.724], [0.832, 9.074, 6.385], [6.953, 1.174, 9.644], [8.568, 6.41, 6.946], [2.011, 9.957, 9.055], [7.041, 9.083, 7.941], [3.903, 4.361, 8.021], [2.555, 8.236, 11.013], [1.005, 6.893, 8.058], [4.42, 4.039, 6.507], [9.868, 6.897, 6.056], [9.765, 3.427, 12.989], [9.266, 9.878, 13.688], [9.535, 0.22, 5.377], [8.294, 2.97, 8.006], [10.038, 9.547, 15.089], [8.605, 10.245, 10.953], [8.001, 0.454, 5.91], [0.483, 0.132, 6.112], [3.167, 1.306, 5.933], [6.786, 10.088, 5.172], [8.024, 4.979, 6.323], [5.52, 4.11, 10.508], [8.981, 5.056, 16.006], [9.0, 2.216, 12.31], [7.524, 7.674, 7.187], [7.779, 2.079, 5.731], [0.487, 0.898, 7.559], [6.864, 9.025, 9.537], [9.584, 0.877, 13.115], [7.997, 10.326, 7.439], [5.934, 3.531, 6.713], [3.774, 6.914, 6.143], [7.912, 2.506, 9.551], [3.155, 2.018, 10.778], [3.35, 0.393, 11.04], [7.532, 3.424, 6.655], [5.494, 4.421, 12.096], [3.947, 5.738, 8.894], [5.308, 9.598, 5.782], [4.627, 8.132, 5.431], [0.841, 7.464, 6.534], [4.285, 0.281, 5.365], [7.003, 3.704, 10.096], [5.407, 8.233, 13.677], [9.694, 8.705, 12.621], [9.878, 9.281, 11.096], [4.343, 5.45, 5.679], [10.342, 6.851, 9.241], [7.491, 5.213, 15.507], [9.115, 2.321, 10.65], [2.245, 6.397, 12.83], [4.461, 2.857, 10.287], [2.923, 5.815, 10.149], [0.757, 10.119, 11.223], [1.712, 0.873, 5.3], [2.068, 6.685, 11.224], [7.035, 6.743, 15.182], [3.759, 3.134, 21.821], [3.657, 10.022, 15.809], [5.93, 10.471, 18.379], [8.96, 8.381, 23.776], [1.58, 8.292, 18.507], [10.257, 3.13, 23.404], [2.345, 8.382, 22.303], [5.009, 3.13, 23.406], [6.48, 10.13, 22.014], [6.528, 8.291, 18.236], [2.782, 0.359, 14.124], [9.009, 6.629, 21.818], [9.285, 10.104, 19.7], [8.96, 1.383, 23.776], [10.256, 6.629, 23.404], [10.258, 10.129, 23.405], [7.594, 1.38, 22.3], [1.303, 5.044, 18.614], [7.851, 6.664, 18.227], [3.9, 3.117, 19.718], [2.601, 8.355, 15.245], [9.009, 10.129, 21.819], [3.711, 8.383, 23.779], [6.612, 4.861, 18.546], [5.466, 8.472, 16.351], [3.71, 4.887, 23.78], [2.344, 4.883, 22.304], [4.088, 6.622, 19.732], [2.667, 8.39, 20.204], [0.901, 4.88, 23.826], [3.71, 1.383, 23.778], [8.96, 4.882, 23.777], [1.232, 6.632, 22.015], [10.357, 1.525, 16.434], [9.01, 3.13, 21.818], [6.153, 8.379, 23.824], [10.362, 1.35, 19.542], [6.482, 3.13, 22.015], [0.183, 3.422, 18.057], [5.008, 10.129, 23.405], [1.405, 1.658, 17.967], [7.886, 8.491, 20.04], [6.152, 1.38, 23.827], [6.366, 4.632, 16.532], [1.231, 3.13, 22.017], [1.231, 10.132, 22.016], [7.595, 4.88, 22.3], [7.832, 1.209, 20.148], [2.344, 1.381, 22.304], [9.252, 6.727, 19.67], [0.218, 6.723, 18.176], [7.594, 8.381, 22.301], [4.146, 10.152, 19.652], [5.12, 4.81, 19.957], [5.148, 1.474, 20.198], [3.759, 10.131, 21.82], [5.008, 6.629, 23.404], [6.48, 6.63, 22.014], [3.76, 6.633, 21.82], [10.371, 4.95, 20.026], [5.294, 2.931, 18.195], [0.902, 8.38, 23.828], [2.923, 1.14, 16.777], [2.621, 1.334, 19.812], [9.323, 3.142, 19.661], [5.423, 6.543, 18.202], [7.91, 4.894, 20.146], [0.902, 1.379, 23.828], [2.593, 4.876, 20.212], [6.152, 4.879, 23.826], [10.483, 8.5, 19.89], [4.377, 6.28, 14.974], [2.733, 6.565, 18.246], [6.083, 9.85, 13.522], [6.068, 10.218, 11.8], [5.273, 0.214, 14.779], [7.721, 2.928, 18.423], [9.86, 10.366, 16.602], [2.325, 3.063, 14.879], [2.689, 2.612, 12.203], [6.235, 3.34, 13.236], [3.126, 1.998, 13.782], [6.467, 1.617, 18.941], [5.219, 8.405, 19.816], [7.719, 9.777, 14.086], [0.062, 3.75, 15.035], [1.838, 5.526, 15.537], [8.557, 9.873, 17.72], [4.0, 4.051, 16.132], [4.82, 2.755, 14.139], [0.699, 10.003, 17.751], [3.292, 9.414, 17.96], [2.663, 3.482, 18.065], [2.623, 6.742, 14.578], [7.279, 4.308, 14.183]]}, "structure_after_r2SCAN": {"cell_angstrom": [10.5, 10.5, 29.0], "elements": "O Si O Si O O O O O O Si O Si O O O O Si O Si O O O Si O O Si O O O O Si Si Si O O Si O Si O O O O O O O Si Si Si O Si O Si Si O Si O O O O Si O Si Si O O O O O O Si O O Hf O O Hf Hf Hf Hf O Hf O O Hf O Hf Hf Hf Hf O Hf O O O Hf O O Hf Hf O O O O O O O O O O O Hf Hf O O O O O Hf O Hf Hf O Hf Hf O O O Hf O O O O O O O Hf O O O O O O O O Ge O O O Ge O O Ge Ge Ge O O Pm O O Pm O O O O Ge O", "tags": "01110011101001001010010001100110000011100011000111010000011110111111101121121222211212222111122112211222212212121121222121121112222112111112121111111111111111111111111", "positions_angstrom": [[3.092, 1.121, 7.538], [2.225, 9.802, 10.644], [5.366, 5.519, 9.628], [5.48, 7.632, 14.868], [2.183, 6.984, 5.747], [3.866, 6.94, 7.787], [1.934, 2.131, 9.624], [9.85, 8.334, 9.704], [7.327, 2.166, 12.594], [9.058, 6.115, 8.456], [7.062, 10.349, 10.431], [5.565, 9.463, 7.38], [1.804, 0.98, 8.503], [0.557, 6.364, 10.633], [3.583, 2.873, 5.724], [0.832, 9.074, 6.385], [6.953, 1.207, 9.564], [8.568, 6.41, 6.946], [2.029, 9.962, 9.055], [7.041, 9.083, 7.941], [3.903, 4.361, 8.021], [2.543, 8.278, 11.049], [1.005, 6.893, 8.058], [4.42, 4.039, 6.507], [9.868, 6.897, 6.056], [9.782, 3.396, 12.991], [9.209, 9.839, 13.553], [9.535, 0.22, 5.377], [8.294, 2.97, 8.006], [10.032, 9.589, 14.941], [8.602, 10.261, 10.859], [8.001, 0.454, 5.91], [0.483, 0.132, 6.112], [3.167, 1.306, 5.933], [6.786, 10.088, 5.172], [8.024, 4.979, 6.323], [5.528, 4.109, 10.414], [8.991, 5.422, 15.639], [8.988, 2.225, 12.29], [7.524, 7.674, 7.187], [7.779, 2.079, 5.731], [0.487, 0.898, 7.559], [6.853, 9.018, 9.526], [9.507, 0.844, 13.026], [7.997, 10.326, 7.439], [5.934, 3.531, 6.713], [3.774, 6.914, 6.143], [7.924, 2.522, 9.538], [3.182, 2.064, 10.684], [3.329, 0.452, 11.029], [7.532, 3.424, 6.655], [5.399, 4.429, 11.986], [3.947, 5.738, 8.894], [5.308, 9.598, 5.782], [4.627, 8.132, 5.431], [0.841, 7.464, 6.534], [4.285, 0.281, 5.365], [7.04, 3.731, 10.104], [5.138, 8.476, 13.519], [9.669, 8.673, 12.504], [9.874, 9.3, 11.006], [4.343, 5.45, 5.679], [10.346, 6.849, 9.228], [7.501, 5.493, 15.125], [9.115, 2.327, 10.636], [2.147, 6.486, 12.888], [4.514, 2.829, 10.148], [2.962, 5.861, 10.19], [0.734, 10.158, 11.18], [1.712, 0.873, 5.3], [2.058, 6.727, 11.244], [6.944, 6.977, 14.758], [3.88, 3.515, 21.425], [3.702, 10.276, 15.564], [6.03, 10.853, 17.987], [9.081, 8.761, 23.38], [1.703, 8.669, 18.127], [10.378, 3.51, 23.008], [2.466, 8.762, 21.907], [5.13, 3.51, 23.01], [6.601, 10.51, 21.618], [6.663, 8.69, 17.907], [2.744, 0.586, 13.95], [9.13, 7.009, 21.422], [9.438, 10.486, 19.343], [9.08, 1.763, 23.38], [10.377, 7.01, 23.008], [10.379, 10.509, 23.009], [7.714, 1.76, 21.904], [1.439, 5.456, 18.043], [7.983, 7.05, 17.846], [4.012, 3.505, 19.352], [2.501, 8.547, 15.264], [9.13, 10.509, 21.423], [3.832, 8.763, 23.383], [6.73, 5.26, 18.175], [5.474, 8.731, 16.087], [3.831, 5.267, 23.384], [2.465, 5.263, 21.908], [4.197, 7.0, 19.357], [2.788, 8.758, 19.828], [1.022, 5.26, 23.43], [3.831, 1.764, 23.382], [9.081, 5.262, 23.381], [1.352, 7.012, 21.619], [10.428, 1.804, 16.045], [9.131, 3.511, 21.422], [6.274, 8.76, 23.428], [10.485, 1.763, 19.189], [6.603, 3.51, 21.619], [0.296, 3.767, 17.569], [5.129, 10.51, 23.009], [1.532, 2.018, 17.624], [8.015, 8.871, 19.68], [6.273, 1.76, 23.431], [6.388, 4.948, 16.19], [1.352, 3.511, 21.621], [1.352, 10.512, 21.62], [7.716, 5.26, 21.904], [7.946, 1.577, 19.755], [2.464, 1.762, 21.908], [9.396, 7.111, 19.266], [0.328, 7.16, 17.76], [7.714, 8.761, 21.905], [4.281, 10.546, 19.304], [5.245, 5.161, 19.568], [5.284, 1.863, 19.845], [3.88, 10.512, 21.424], [5.128, 7.01, 23.008], [6.601, 7.01, 21.618], [3.881, 7.013, 21.424], [10.503, 5.327, 19.503], [5.379, 3.254, 17.812], [1.023, 8.761, 23.432], [3.072, 1.508, 16.455], [2.732, 1.71, 19.464], [9.449, 3.546, 19.244], [5.573, 6.93, 17.89], [8.044, 5.265, 19.757], [1.023, 1.76, 23.432], [2.694, 5.272, 19.783], [6.273, 5.259, 23.43], [10.613, 8.871, 19.536], [4.284, 6.462, 14.902], [2.879, 6.978, 17.864], [6.052, 9.989, 13.372], [6.037, 10.338, 11.672], [5.324, 0.469, 14.579], [7.83, 3.303, 18.029], [9.936, 10.66, 16.282], [2.3, 3.411, 14.654], [2.741, 2.792, 12.046], [6.235, 3.419, 13.117], [3.076, 2.242, 13.656], [6.583, 1.989, 18.554], [5.337, 8.802, 19.462], [7.661, 9.689, 13.943], [0.049, 3.965, 14.949], [1.776, 5.718, 15.677], [8.633, 10.231, 17.416], [4.113, 4.194, 15.888], [4.809, 2.917, 14.063], [0.778, 10.397, 17.452], [3.389, 9.818, 17.642], [2.779, 3.814, 17.718], [2.523, 6.92, 14.619], [7.318, 4.506, 13.865]]}, "notes_on_the_results": {"known_limit": "Where our DFT code holds a lanthanide's 4f shell in the core, it uses pslibrary's PAW files with an added f projector. That projector was set by agreement with VASP, so a repeat in VASP isn't wholly independent. "}, "run_times": ["melt and quench of 2 cells with the learned potential PET-MAD, 64 runs (167 atoms): 2,065 to 4,726 s each on 4 vCPUs (AMD EPYC, Intel Xeon).", "r²SCAN relaxation in our DFT code, 127 runs (167 atoms): 105 to 1,175 s each on 16 vCPUs (AMD EPYC, Intel Xeon).", "HSE06 single point in our DFT code, 4 runs (167 atoms): 451 to 855 s each on 16 vCPUs (AMD EPYC)."]}